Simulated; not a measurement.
{"formula": "Sc2Cr3Si4", "space_group": "P2_1/c", "property": "Bader charges", "method": {"name": "r²SCAN, with Bader's analysis of the density", "program": "our DFT code", "known_error": "In our tests on over 100 crystals, our DFT code's and VASP's mean charges of an element differed by 0.01 e in the median, and by about 0.3 e at most, in perchlorates, where our DFT code's match a calculation with all the electrons."}, "notes": ["Sites are numbered by element in the order of the structure's list, and are given only where an element's atoms differ by 0.05 e or more.", "A Bader charge is not an oxidation state: in a salt it's usually smaller, and in an alloy it also counts how the atoms share the space.", "Our own script averages the atoms' charges, and gives any maximum of the density on a bond between two like atoms of a non-metal or metalloid to those atoms.", "Electrons between the atoms, as in an electride, count as an atom's unless the density has a maximum there.", "The remaining notes are on the crystal's structure and ground state.", "A non-collinear magnetic order, of which none was calculated, may be lower.", "r²SCAN can give a metal moments that are too large, or that the real one lacks, and can choose the wrong order."], "values": {"mean_charges_e": {"Sc": 1.47, "Cr": 0.4, "Si": -1.04}, "charges_of_unlike_sites_e": {"Cr1": 0.51, "Cr2": 0.35, "Si1": -0.97, "Si2": -1.1}, "mean_basin_volumes_Å3": {"Sc": 10.4, "Cr": 11.7, "Si": 17.8}}, "structure": {"cell": {"a": 6.501, "b": 6.499, "c": 6.387, "beta": 109.63}, "sites": [["Sc", "4e", 0.3121, 0.1687, 0.4422], ["Cr", "2a", 0, 0, 0], ["Cr", "4e", 0.2521, 0.6652, 0.2497], ["Si", "4e", 0.0029, 0.6337, 0.8695], ["Si", "4e", 0.4085, 0.5444, 0.6312]], "relaxed_in": "r²SCAN", "starting_structure": "a calculated one from the Alexandria database"}, "ground_state": {"method": "r²SCAN", "program": "our DFT code", "energy_above_hull_meV_per_atom": 0, "magnetic_order": "ferromagnetic"}, "run_times": {"this_property": ["Our DFT code, r²SCAN single point with Bader charges (18 atoms, 360 k-points, spin-polarised): 95 s on 16 vCPUs (Intel Xeon)."]}}